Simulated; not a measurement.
{"formula": "Ba3Si6O12N2", "space_group": "P-3", "property": "relaxed structure and formation energy", "method": {"name": "r²SCAN", "program": "dft", "known_error": "On oxides and halides in our tests, it missed measured formation enthalpies by 0.07 eV per atom and volumes by 1% on average. Its competing phases and elements may have used any of our builds. Put on one zero, their energies agreed within 0.13 meV per atom in nine of ten, but about one magnetic run in fifty ended in another state."}, "notes": ["A learned potential took the relaxation's first steps, and DFT finished it. No distortion of lower symmetry was looked for, except any that an order of spins or orbitals brings, so the crystal may be unstable against one.", "The hull is built from a list of measured and predicted phases of these elements, in the same method. Most of those were relaxed by a learned potential and then loosely by DFT, which in a few left the potential's cell as it was.", "A label such as Ba1 counts that element's sites, in the structure's order.", "The formation energy is relative to bcc Ba, diamond Si, O₂ molecules and N₂ molecules.", "Our list of phases has no other structure of this formula, so none was compared.", "The gap in r²SCAN is typically 20 to 30% too narrow, by our tests."], "structure": {"cell": {"a": 7.521, "c": 6.487}, "sites": [["Ba", "1a", 0, 0, 0], ["Ba", "2d", "1/3", "2/3", 0.102], ["Si", "6g", 0.1713, 0.4068, 0.6103], ["O", "6g", 0.0154, 0.3178, 0.4101], ["O", "6g", 0.0615, 0.3607, 0.8283], ["N", "2d", "1/3", "2/3", 0.5647]], "relaxed_in": "r²SCAN", "before_relaxation": {"source": "a calculated one from the Materials Project", "space_group": "P-3", "cell": {"a": 7.596, "c": 6.596}, "sites": [["Ba", "1a", 0, 0, 0], ["Ba", "2d", "1/3", "2/3", 0.1017], ["Si", "6g", 0.1714, 0.4076, 0.6096], ["O", "6g", 0.0147, 0.3185, 0.4114], ["O", "6g", 0.0638, 0.3617, 0.8276], ["N", "2d", "1/3", "2/3", 0.5627]]}}, "values": {"formation_energy_eV_per_atom": -2.933, "energy_above_hull_meV_per_atom": 0, "cohesive_energy_eV_per_atom": 6.31, "band_gap_eV": 5.33, "gap_is_direct": false, "least_direct_gap_eV": 5.59, "density_g_per_cm3": 4.18, "volume_Å3_per_atom": 13.82, "magnetic_order": "none", "dimensions_of_bonding": 3, "is_polar": false, "nearest_neighbours_Å": {"Si–O": 1.59, "Si–N": 1.73, "Ba–O": 2.75}, "neighbours": {"Ba1": "6 O at 2.75 Å [6 more O at 3.54 Å]", "Ba2": "9 O (3 at 2.81, 3 at 2.91 and 3 at 3.21 Å) and 1 N at 3.00 Å [1 more N at 3.49 Å]", "Si": "3 O (1 at 1.59 and 2 at 1.65 Å) and 1 N at 1.73 Å [SiO₃N tetrahedron, angles 105 to 115°]", "O1": "2 Si at 1.65 Å (133° apart) and 1 Ba at 3.21 Å", "O2": "1 Si at 1.59 Å and 3 Ba (1 at 2.75, 1 at 2.81 and 1 at 2.91 Å)", "N": "3 Si at 1.73 Å and 1 Ba at 3.00 Å"}, "shortest_distances_of_other_pairs_Å": {"Si–Si": 2.96, "Ba–Si": 3.62}, "lowest_mixture_of_other_formulas": [{"formula": "BaSi2O5", "space_group": "Pnma", "share_of_atoms": 0.522, "formation_energy_eV_per_atom": -3.175, "structure_is_from": "the Materials Project"}, {"formula": "Ba3Si6O9N4", "space_group": "P3", "share_of_atoms": 0.478, "formation_energy_eV_per_atom": -2.638, "structure_is_from": "the Materials Project"}], "energy_above_that_mixture_meV_per_atom": -14}, "measured": ["Measured: optical gap 5.25 eV (powder, Tauc plot with exponent 1/2, diffuse reflectance)."], "notes_on_the_results": {"notes": ["Through its 6 O, Ba1 shares edges with 6 Ba, and corners with 6 Si. Through its 9 O and 1 N, Ba2 shares edges with 6 Ba and 3 Si, and corners with 9 Si. Through its 3 O and 1 N, Si shares an edge with 1 Ba, and corners with 4 Ba and 4 Si (Si–N/O–Si 117 to 133°).", "The relaxed crystal is itself among the listed phases, one from the Materials Project, and the Materials Project or the COD lists a sample in its space group.", "No moments survive from a start with parallel spins.", "The band gap is indirect, from A to Γ. The least direct gap lies at Γ."]}, "run_times": {"relaxation_and_ground_state": ["r²SCAN single point (23 atoms, 36 k-points, spin-polarised): 16 s on 4 vCPUs (AMD EPYC).", "r²SCAN single point (23 atoms, 150 k-points): 7 s on 16 vCPUs (AMD EPYC).", "r²SCAN relaxation (23 atoms, 36 k-points, 5 steps): 10 s on 16 vCPUs (AMD EPYC).", "r²SCAN single point with band energies (23 atoms, 36 k-points, bands at 48 k-points): 9 s on 16 vCPUs (AMD EPYC).", "r²SCAN single point with band energies, 2 runs (23 atoms, 36 k-points): 8 s (bands at 13 k-points) and 11 s (bands at 7 k-points) on 4 vCPUs (AMD EPYC).", "Together these used 9.3 vCPU-minutes."]}}